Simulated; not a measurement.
{"formula": "BaCo(PO4)2", "space_group": "C2/m", "property": "refractive index and optical absorption", "method": {"name": "r²SCAN+U by independent particles, moved to HSE06's gap, without excitons, local fields, phonons or spin–orbit coupling", "program": "dft", "known_error": "We have no test on magnets, and in our tests on 54 other crystals with direct gaps over 1.2 eV, it missed the refractive index measured below the gap by 3% on average."}, "notes": ["The onsets share the error of HSE06's gap. In our tests on 44 magnetic insulators of 3d metals, HSE06 missed the measured gap, mostly an edge of absorption, by 0.7 eV on average, and was usually too wide.", "The remaining notes are on the crystal's structure and ground state.", "In our tests on oxides, the gap in r²SCAN with a U missed measured ones by 0.5 eV on average, and was about as often too wide as too narrow.", "r²SCAN+U can choose the wrong magnetic order, or give one to a crystal that really has none."], "caution": "Some of these results are doubtful; see the notes after them.", "structure": {"cell": {"a": 7.797, "b": 5.1, "c": 7.704, "beta": 95.92}, "sites": [["Ba", "2a", 0, 0, 0], ["Co", "2c", 0, 0, 0.5], ["P", "4i", 0.3744, 0, 0.6925], ["O", "4i", 0.2332, 0, 0.5372], ["O", "4i", 0.3188, 0, 0.8754], ["O", "8j", 0.0123, 0.2519, 0.3223]], "relaxed_in": "r²SCAN+U (U = 2.3 eV on Co)", "starting_structure": "a guess, made by putting other elements into a structure that a learned potential had relaxed, and scaling its cell"}, "values": {"refractive_index_at_long_wavelengths": 2.07, "electronic_permittivity": 4.27, "refractive_index_at_589_nm": 2.34, "refractive_index_at_589_nm_by_polarisation": {"at 3° from c": 2.1, "along b": 2.24, "nearly perpendicular to the bc plane": 2.63}, "birefringence_at_long_wavelengths": 0.211, "birefringence_at_589_nm": 0.532, "abbe_number": null, "onset_of_direct_absorption_at_1_per_μm_eV": 2.43, "onset_above_band_gap_eV": 0.33, "onset_of_direct_absorption_at_10_per_μm_eV": 2.53, "direct_absorption_at_589_nm_per_μm": 0, "efficiency_of_an_ideal_solar_cell_0.5_μm_thick_by_direct_absorption_percent": 12.2}, "ground_state": {"method": "r²SCAN+U", "program": "dft", "energy_above_hull_meV_per_atom": 79, "magnetic_order": "antiferromagnetic"}, "notes_on_the_results": {"notes": ["Every transition is moved up by 1.30 eV, which makes the least direct gap 2.31 eV, as in HSE06. The band gap in HSE06 is 2.10 eV, and without phonons nothing is absorbed between the two.", "The transition across r²SCAN+U's least direct gap is forbidden or nearly so: its Kane energy 2|p|²/m is under 0.01 eV. No transition at that point up to 3.0 eV higher has a mean Kane energy of 1 eV.", "Some polarisation reaches 1 per μm at 2.40 eV, and at 2.52 eV all of them do, a spread of 0.12 eV. The first polarisation lies at 38° from a and the last at 18° from c, 64° apart.", "Up to 9 eV, the mean ε₂, smoothed by 0.1 eV, has peaks of 3.8 at 2.8 eV, 4.0 at 4.7 eV, 2.4 at 5.7 eV and 0.78 at 8.6 eV.", "The mean index rises by 1.1025 from 656 to 486 nm, for an Abbe number of 1.2, which doesn't count, since the crystal absorbs at or near those wavelengths.", "Sunlight (AM1.5G) offers 12.5 mA/cm² above the band gap of 2.10 eV, of which a film 500 nm thick on a mirror, with no reflection at its front, absorbs 7.4 by direct transitions. With only the radiative loss of a perfect absorber with that gap, a film's efficiency would be 12.2%. That is as uncertain as the absorption near the edge.", "The shift exceeds the gap that it corrects, so the strength of the absorption near the edge is uncertain. Where that absorption is strong, the index is uncertain too, even at long wavelengths. In a magnet one shift for all transitions is crude, and those within an ion's own shell, which colour many such crystals, are missing."]}, "run_times": {"this_property": ["HSE06 single point with band energies (24 atoms, 36 k-points, bands at 4 k-points, spin-polarised): 79 s on 16 vCPUs (AMD EPYC).", "r²SCAN+U single point with independent-particle optics (24 atoms, 128 k-points, 173 bands, k·p interpolation between the k-points, spin-polarised): 78 s on 16 vCPUs (AMD EPYC).", "r²SCAN+U single point with independent-particle optics (24 atoms, 128 k-points, 1 k-point for the optics, 51 empty bands, spin-polarised): 67 s on 16 vCPUs (AMD EPYC).", "Together these used 60 vCPU-minutes."]}}